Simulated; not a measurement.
{"formula": "Ta4Zn5", "space_group": "I4/mmm", "property": "Bader charges", "method": {"name": "r²SCAN, with Bader's analysis of the density", "program": "our DFT code", "known_error": "In our tests on over 100 crystals, our DFT code's and VASP's mean charges of an element differed by 0.01 e in the median, and by about 0.3 e at most, in perchlorates, where our DFT code's match a calculation with all the electrons."}, "notes": ["Sites are numbered by element in the order of the structure's list, and are given only where an element's atoms differ by 0.05 e or more.", "A Bader charge is not an oxidation state: in a salt it's usually smaller, and in an alloy it also counts how the atoms share the space.", "Our own script averages the atoms' charges, and gives any maximum of the density on a bond between two like atoms of a non-metal or metalloid to those atoms.", "Electrons between the atoms, as in an electride, count as an atom's unless the density has a maximum there.", "The values leave out spin–orbit coupling."], "structure": {"cell": {"a": 9.084, "c": 3.476}, "sites": [["Ta", "8i", 0.3293, 0, 0], ["Zn", "2a", 0, 0, 0], ["Zn", "8h", 0.3292, 0.3292, 0]], "relaxed_in": "r²SCAN", "starting_structure": "a calculated one from the Open Quantum Materials Database"}, "values": {"mean_charges_e": {"Ta": 0.44, "Zn": -0.35}, "charges_of_unlike_sites_e": {"Zn1": -0.2, "Zn2": -0.39}, "mean_basin_volumes_Å3": {"Ta": 16.8, "Zn": 15.3}}, "ground_state": {"method": "r²SCAN", "program": "our DFT code", "energy_above_hull_meV_per_atom": 91, "magnetic_order": "none"}, "run_times": {"this_property": ["Our DFT code, r²SCAN single point with Bader charges (9 atoms, 648 k-points): 35 s on 4 vCPUs (AMD EPYC)."]}}